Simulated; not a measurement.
{"formula": "Au2InTe", "space_group": "P4/mmm", "property": "Mössbauer parameters", "of": {"nucleus": "197Au"}, "method": {"name": "r²SCAN", "program": "dft", "known_error": "Those of linear gold(I) were 11 to 38% too small, and those of square-planar gold(III) up to 1.9 mm/s off, most of all where the measured one is near zero."}, "notes": ["Spin–orbit coupling is left out, which can move the gradients at and beside Au, In and Te. In our tests it moved some heavy elements' by next to nothing, and Bi's in Bi₂Se₃ by over half.", "The line was fitted to shifts from −1.47 to +2.45 mm/s, so one outside that range may be further off."], "caution": "Some of these results are doubtful; see the notes after them.", "structure": {"cell": {"a": 4.027, "c": 5.817}, "sites": [["Au", "1a", 0, 0, 0], ["Au", "1d", 0.5, 0.5, 0.5], ["In", "1b", 0, 0, 0.5], ["Te", "1c", 0.5, 0.5, 0]], "relaxed_in": "r²SCAN", "starting_structure": "a calculated one from the Alexandria database"}, "values": {"sites": {"Au1": {"isomer_shift_mm_per_s": null, "quadrupole_splitting_mm_per_s": 2.34, "Vzz_1e21_V_per_m2": 22.1, "asymmetry": 0, "Vzz_axis": "along c (towards a neighbouring In)"}, "Au2": {"isomer_shift_mm_per_s": null, "quadrupole_splitting_mm_per_s": -0.67, "Vzz_1e21_V_per_m2": -6.36, "asymmetry": 0, "Vzz_axis": "along c (towards a neighbouring Te)"}}}, "ground_state": {"method": "r²SCAN", "program": "dft", "energy_above_hull_meV_per_atom": 129, "magnetic_order": "none"}, "notes_on_the_results": {"notes": ["The parameters are for atoms at rest. Velocities are for the γ ray of 77.3 keV. The splitting has the sign of eQVzz, for the ground level's tabulated quadrupole moment Q of +547 mb (Stone, IAEA, INDC(NDS)-0833, 2021). A site's number counts its element's sites in the structure's order.", "At Au1 the isomer shift comes out as +3.28 mm/s.", "At Au2 the isomer shift comes out as +4.18 mm/s.", "At Au2, a coarser mesh of k-points changes the quadrupole splitting by 0.05 mm/s.", "By Löwdin's projections in the DFT code, Au1's d orbitals hold 9.66 electrons, and dxy + dx²−y² − (dxz + dyz)/2 − dz² is −0.01, with z along the axis of Vzz; Au2's d orbitals hold 9.65 electrons, and dxy + dx²−y² − (dxz + dyz)/2 − dz² is 0.00, with z along the axis of Vzz. These counts move charge from anions to cations, so they compare only between sites with like neighbours, and to about 0.03 electron. A positive imbalance makes Vzz more positive, but uneven p orbitals, which aren't counted, often outweigh it.", "The isomer shift is against a source in Pt, from the density at the nucleus by a straight line that is fitted to the measured shifts of 12 sites. It misses those by nearly a fifth of their range, so the shift isn't given as a value.", "The remaining notes are on the crystal's structure and ground state.", "The crystal's relaxation began in space group P2/m with 4 atoms in the primitive cell, and ended within 0.03 Å of the higher symmetry of space group P4/mmm."]}, "run_times": {"this_property": ["r²SCAN single point with electric field gradients (4 atoms, 10,400 k-points): 67 s on 16 vCPUs (Intel Xeon).", "r²SCAN single point with electric field gradients on a coarser k-mesh as a check (4 atoms, 3,920 k-points): 3.3 min on 4 vCPUs (Intel Xeon).", "r²SCAN single point (4 atoms, 2,304 k-points): 22 s on 16 vCPUs (Intel Xeon).", "Together these used 37 vCPU-minutes."]}}